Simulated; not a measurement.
{"formula": "YMoB4", "space_group": "Pbam", "property": "point defect", "of": {"defect": "Al on B's site", "site": ["B", "4h", 0.2141, 0.8142, 0.5]}, "method": {"name": "DD-RSH-CAM supercell at one k-point, with the atoms held where r²SCAN left them after a search in PBEsol, and corrected for its size", "program": "VASP 6.6.1, with our DFT code for the band gap and the permittivities, and pydefect 0.10.1 for the correction"}, "notes": ["Those differ slightly, which adds to the error of any difference between the runs, and can by itself fail a check.", "An electron that might trap itself beside it wasn't sought. Only the nearest neighbours are listed, so longer bonds may be left out.", "The remaining notes are on the crystal's structure and ground state.", "In an intermetallic compound, boride, carbide or silicide of a transition metal, the gap in r²SCAN can be too wide as well as too narrow."], "structure": {"cell": {"a": 6.024, "b": 11.638, "c": 3.623}, "sites": [["Y", "4g", 0.1272, 0.1496, 0], ["Mo", "4g", 0.1285, 0.417, 0], ["B", "4h", 0.0241, 0.6933, 0.5], ["B", "4h", 0.1138, 0.5473, 0.5], ["B", "4h", 0.1339, 0.9682, 0.5], ["B", "4h", 0.2141, 0.8142, 0.5]], "relaxed_in": "r²SCAN", "starting_structure": "a measured one from the Crystallography Open Database"}, "values": {"host_band_gap_eV": 0.39, "stable_charges": [0], "transition_levels": []}, "ground_state": {"method": "r²SCAN", "program": "our DFT code", "energy_above_hull_meV_per_atom": 0, "magnetic_order": "none"}, "notes_on_the_results": {"notes": ["Charges from +2 to −2 were calculated, in a supercell of 96 atoms whose images lie 9.4 Å apart. There, at one mean-value k-point, away from Γ, VASP relaxed 17 defect structures with PBEsol, and then, with r²SCAN, the best at each charge that the defect held. A relaxation stops, often at its first step in the second functional, once it is predicted to gain under 4 meV more in the first or 8 meV in the second, and that gain is counted. One that runs out of steps may have up to 50 meV left. The size correction (after Kumagai and Oba) uses a static permittivity of 29 to 34 by axis, from our DFT code's perturbation theory with r²SCAN. That functional gives this crystal a direct gap of only 0.46 eV, so the permittivity is a rough one, from a coarse k-mesh that avoids the points of high symmetry. Of three sites it is on the one that is lowest at a charge of 0, by 0.37 and 1.43 eV in PBEsol. Its other charges were started only there, and on another site its levels may differ. Of the four sites that B has, only three were calculated.", "VASP then ran DD-RSH-CAM on two of the defect's structures and on the perfect cell, with the atoms held. Those are the states that were stable in r²SCAN or might become so, and the hybrid hasn't tested any other charge. The valence-band top is the perfect cell's highest level, moved by r²SCAN's step from its k-point to the true top, and the gap of 0.4 eV is DD-RSH-CAM's by our DFT code. DD-RSH-CAM's share of exact exchange falls from 100% at short range to 3% at long range, which is the inverse of the crystal's electronic permittivity, and is half way between at 0.3 Å. Where a band edge is made of d levels whose shell isn't full, DD-RSH-CAM's gap can be far too wide: by 1 to 3 eV in the monoxides from MnO to NiO (Liu et al., 2020, J. Phys.: Condens. Matter 32, 015502). In our tests it is 0.7 eV too wide in TiO₂, whose shell is empty, and in LiCoO₂, whose cobalt has no moment, it is 6.5 eV where HSE06 gives 4.2.", "The defect is neutral at every Fermi level, with no level found in the gap. No positive state was found to be stable in the gap (though the crossing (+1/0) lies only 0.24 eV inside the valence band). No negative state was found to be stable in the gap.", "Counting from the valence-band top, the study from r²SCAN's energies, in HSE06's gap of 0.5 eV, has no level in the gap.", "At a charge of 0, it has 3 B at 1.99 to 2.08 Å, where B had 3 B at 1.81 to 1.87 Å."], "on_the_method": {"known_error": "This sort of defect wasn't checked systematically, but donors' levels deeper than 0.1 eV were 0.4 eV from measured ones on average, and anion vacancies' 0.2 eV."}}, "run_times": {"this_property": ["Our DFT code, r²SCAN DFPT permittivity and Born charges with their ground state (24 atoms, 162 k-points, 750-point k-mesh for the density and further k-points of its own for the field's response): 2.0 min on 16 vCPUs (AMD EPYC).", "Our DFT code, RPA@r²SCAN dielectric matrix at one q-point with its ground state (24 atoms, 4 k-points, 1,060 empty bands, 150 eV screening cutoff): 42 s on 16 vCPUs (Intel Xeon).", "Our DFT code, DD-RSH-CAM single point (24 atoms, 64 k-points): 3.0 min on 16 vCPUs (Intel Xeon).", "Our DFT code, DD-RSH-CAM's screened stand-in single point with band energies (24 atoms, 64 k-points, bands at 6 k-points): 4.4 min on 16 vCPUs (Intel Xeon).", "Our DFT code, r²SCAN single point (24 atoms, 32 k-points): 6 s on 4 vCPUs (AMD EPYC 9R45).", "Our DFT code, HSE06 single point with band energies (24 atoms, 64 k-points, bands at 6 k-points): 3.3 min on 16 vCPUs (Intel Xeon).", "Our DFT code, r²SCAN single point with band energies (24 atoms, 72 k-points, bands at 4 k-points): 10 s on 4 vCPUs (AMD EPYC).", "Our DFT code, r²SCAN DFPT permittivity and Born charges with their ground state (24 atoms, 30 k-points): 3.0 min on 16 vCPUs (Intel Xeon).", "Our DFT code, r²SCAN DFPT Γ-point phonons with their ground state (24 atoms, 30 k-points): 32 min on 16 vCPUs (Intel Xeon).", "pydefect, finite-size charge corrections, 15 runs: 2 to 3 s each on 4 vCPUs, summing to 37 s.", "Its runs, timed or not, include those on the perfect crystal, and the semilocal search for the defect's structures."]}}